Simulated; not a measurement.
{"formula": "Ba2MnZn2As2O2", "space_group": "I4/mmm", "property": "magnetic ground state among collinear orders", "method": {"name": "r²SCAN", "program": "dft", "known_error": "On metals of V to Ni other than oxides and halides in our tests, it told rightly whether a magnet has a net moment or is an antiferromagnet in 82 of 96, made strong magnets' net moments 14% too large on average, and gave moments to 13 of 22 that have no magnetic order."}, "notes": ["The moments are spins alone, and a site's is that within a sphere whose radius is about 0.4 of its atom's shortest bond.", "r²SCAN can give a metal moments that are too large, or that the real one lacks, and can choose the wrong order."], "caution": "Some of these results are doubtful; see the notes after them.", "structure": {"cell": {"a": 4.224, "c": 19.505}, "sites": [["Ba", "4e", 0, 0, 0.4089], ["Mn", "2a", 0, 0, 0], ["Zn", "4d", 0, 0.5, 0.25], ["As", "4e", 0, 0, 0.175], ["O", "4c", 0, 0.5, 0]], "relaxed_in": "r²SCAN", "starting_structure": "a calculated one from the Materials Project"}, "values": {"magnetic_order": "antiferromagnetic", "kind_of_order_is_decided_in_this_method": false, "net_moment_μB_per_formula_unit": 0.0, "site_moments_μB": {"Mn": [3.99, -3.99], "O": [0.07, -0.07]}, "list_of_orders": [{"order": "the ground state's order (spins opposed in none of the Mn–Mn pairs at 4.22 Å and all at 10.20 Å)", "energy_meV_per_magnetic_atom": -3.1}, {"order": "spins opposed in none of the Mn–Mn pairs at 4.22 Å and half at 10.20 Å", "energy_meV_per_magnetic_atom": -1.8}, {"order": "parallel spins", "energy_meV_per_magnetic_atom": 0}, {"order": "spins opposed in 1/4 of the Mn–Mn pairs at 4.22 Å and 3/4 at 10.20 Å", "energy_meV_per_magnetic_atom": 8.2}, {"order": "spins opposed in all of the Mn–Mn pairs at 4.22 Å and half at 10.20 Å", "energy_meV_per_magnetic_atom": 42}]}, "ground_state": {"method": "r²SCAN", "program": "dft", "energy_above_hull_meV_per_atom": 3}, "notes_on_the_results": {"notes": ["By their coarse meshes of k-points, the list's energies can be several meV off.", "The magnetic order is undecided, since the lowest states are too close to rank with confidence. One of them has a net moment of 4.9 μB per formula unit, and the values are for another. Spins are parallel out to 9.44 Å, and opposed in all of the Mn–Mn pairs at 10.20 Å and in all at 11.82 Å. The spins form alternating (001) layers, 9.8 Å apart. The pairs that O bridges at over 140° are Mn–O–Mn at 4.22 Å (180°), all parallel.", "This is the lowest state found from six collinear starts. The list's distances and energies, per Mn, are from rougher runs with fewer k-points, on the structure relaxed from parallel spins. With the full k-points, and relaxed only where that promised a gain, this state lies 2.7 meV per Mn below parallel spins. The list leaves out further states, from +36 up."]}}